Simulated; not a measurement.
{"formula": "NbMo2B4", "space_group": "Immm", "property": "plasma frequency and Fermi velocity", "method": {"name": "r²SCAN", "program": "The DFT code and BoltzTraP2 26.3.1", "known_error": "In our tests on 28 metals, its plasma frequencies missed the measured ones by 13% in the median and were mostly too high, most of all in the magnets Fe and FeSn, at 1.7 and 2.6 times the measured."}, "notes": ["BoltzTraP2 interpolated the bands from 484 irreducible k-points. The sums over the Fermi surface are at 300 K, without spin–orbit coupling. The plasma frequency is Drude's, unscreened. All electrons are taken to have one mean free path λ, which isn't calculated. Correlations that make electrons heavier are left out."], "values": {"plasma_frequency_eV": 5.86, "rms_fermi_velocity_1e5_m_per_s": 6.17, "resistivity_times_mean_free_path_1e-16_ohm_m2": 9.5, "lowest_plasma_frequency_eV": 5.4, "highest_plasma_frequency_eV": 6.1, "resistivity_times_mean_free_path_along_best_axis_1e-16_ohm_m2": 8.79, "resistivity_times_mean_free_path_along_worst_axis_1e-16_ohm_m2": 11.1}, "structure": {"cell": {"a": 3.092, "b": 3.197, "c": 13.919}, "sites": [["Nb", "2a", 0, 0, 0], ["Mo", "4j", 0.5, 0, 0.1857], ["B", "4i", 0, 0, 0.434], ["B", "4j", 0.5, 0, 0.3652]], "relaxed_in": "r²SCAN", "starting_structure": "a calculated one, made by putting other elements into a structure from the Materials Project or the Crystallography Open Database and relaxing it with the learned potential PET-OMat"}, "ground_state": {"method": "r²SCAN", "program": "dft", "energy_above_hull_meV_per_atom": 9, "magnetic_order": "none"}, "notes_on_the_results": {"notes": ["The plasma frequency is 6.10 eV along a, 6.04 along b and 5.40 along c, with a root mean square of 5.86. On their own k-mesh, these sums have 0.34 states per eV and atom at the Fermi level.", "The resistivity times λ is 8.79 × 10⁻¹⁶ Ω m² along a, 8.93 along b and 11.1 along c, with a harmonic mean of 9.50."]}, "run_times": {"this_property": ["r²SCAN single point with band energies, 2 runs (7 atoms, 675 k-points): 12 s (bands at 192 k-points) and 13 s (bands at 320 k-points) on 4 vCPUs (AMD EPYC).", "r²SCAN single point with band energies (7 atoms, 675 k-points, bands at 484 k-points): 7 s on 16 vCPUs (AMD EPYC).", "BoltzTraP2, band interpolation and Boltzmann transport, 2 runs (7 atoms, 5 bands): 13 s (484 irreducible k-points) and 14 s (192 irreducible k-points) on 4 vCPUs (AMD EPYC).", "Together these used 5.3 vCPU-minutes."]}}